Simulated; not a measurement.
{"formula": "GaS", "space_group": "R-3m", "property": "point defect", "of": {"defect": "P on S's site"}, "method": {"name": "HSE06 supercell at one k-point, with the atoms held where r²SCAN+rVV10 left them after a search in PBEsol, and corrected for its size", "program": "VASP 6.6.1, with our DFT code for the band gap and the permittivities, and pydefect 0.10.1 for the correction", "known_error": "Only two deep acceptors' levels were checked, which were 0.06 and 0.13 eV deeper than measured."}, "notes": ["Charges from +1 to −1 were calculated, in a supercell of 48 atoms whose images lie 10.8 Å apart. There, at one mean-value k-point, away from Γ, VASP relaxed six defect structures with PBEsol, and then, with r²SCAN+rVV10, the best at each charge that the defect held. A relaxation stops, often at its first step in the second functional, once it is predicted to gain under 4 meV more in the first or 8 meV in the second, and that gain is counted. One that runs out of steps may have up to 50 meV left. The size correction (after Kumagai and Oba) uses a static permittivity of 5.4 to 9.5 by axis.", "Only the nearest neighbours are listed, so longer bonds may be left out.", "The remaining notes are on the crystal's structure and ground state.", "A real form can lie above another if it is made at high pressure or temperature. DFT can also misrank two forms, as r²SCAN puts rutile above anatase, and hcp Co above bcc.", "The gap in r²SCAN+rVV10 is typically 20 to 30% too narrow, by our tests."], "caution": "Some of these results are doubtful; see the notes after them.", "values": {"host_band_gap_eV": 2.42, "stable_charges": [0, -1], "transition_levels": [{"charges": "0/-1", "above_valence_band_eV": null, "below_conduction_band_eV": null}]}, "structure": {"cell": {"a": 3.588, "c": 23.256}, "sites": [["Ga", "6c", 0, 0, 0.0523], ["S", "6c", 0, 0, 0.2351]], "relaxed_in": "r²SCAN+rVV10", "starting_structure": "a calculated one from the Materials Project"}, "ground_state": {"method": "r²SCAN+rVV10", "program": "our DFT code", "energy_above_hull_meV_per_atom": 6, "magnetic_order": "none"}, "notes_on_the_results": {"notes": ["VASP then ran HSE06 on three of the defect's structures and on the perfect cell, with the atoms held. Those are the states that were stable in r²SCAN or might become so, and the hybrid hasn't tested any other charge. The valence-band top is the perfect cell's highest level, moved by r²SCAN's step from its k-point to the true top, and the gap of 2.4 eV is HSE06's by our DFT code.", "A carrier is widely spread in the hybrid. In so small a cell its exchange with itself and the size correction then make its level too deep, so that isn't settled. In our tests such acceptors came out 0.15 to 0.35 eV deeper than measured.", "A charge of +1 isn't counted, since its last carriers are probably the band's own, which only so small a cell holds near the defect.", "As the Fermi level rises through the gap, the defect's charge seems to go from +1 to 0, then −1. (+1/0) isn't settled, and came out 0.06 eV above the valence-band top and 2.36 eV below the conduction-band bottom. (0/−1) isn't settled, and came out 0.58 eV above the valence-band top and 1.83 eV below the conduction-band bottom.", "Counting from the valence-band top, the study from r²SCAN+rVV10's energies, in the same gap, has (0/−1) at 0.39 eV.", "At a charge of −1, it has 3 Ga at 2.31 Å, where S had 3 Ga at 2.33 Å. At a charge of 0, with one unpaired electron, it has 3 Ga at 2.30 Å, where S had 3 Ga at 2.33 Å. At a charge of +1, it has 3 Ga at 2.30 Å, where S had 3 Ga at 2.33 Å.", "At a charge of +1 and 0 a carrier has a wide orbital, which in so small a cell gains up to 0.13 eV too much by exchange with itself, so it may be bound that much less.", "HSE06 often makes so wide a gap too narrow, by a few tenths of an eV or, in the widest, by over 2 eV, so levels may lie further from one edge or both than is given, and one just inside the true gap may be missed.", "The remaining notes are on the crystal's structure and ground state.", "The crystal lies 6 meV per atom above another structure of this formula, a measured one (COD 9008966) in space group P6_3/mmc."]}, "run_times": {"this_property": ["Our DFT code, r²SCAN single point, 2 runs (4 atoms): 3 s (100 k-points) and 9 s (512 k-points) on 4 vCPUs (Intel Xeon).", "Our DFT code, r²SCAN single point with band energies, 3 runs (4 atoms): from 3 s (100 k-points, bands at 25 k-points) to 5 s (100 k-points, bands at 94 k-points) on 4 vCPUs, summing to 11 s.", "Our DFT code, HSE06 single point with band energies (4 atoms, 100 k-points, bands at 2 k-points): 8 s on 16 vCPUs (AMD EPYC).", "Our DFT code, r²SCAN DFPT Γ-point phonons, permittivity and Born charges with their ground state (4 atoms, 242 k-points, 512-point k-mesh for the density and further k-points of its own for the field's response): 44 s on 4 vCPUs (Intel Xeon 6975P-C).", "pydefect, finite-size charge corrections, 8 runs: 2 to 3 s each on 4 vCPUs, summing to 23 s.", "Its runs, timed or not, include those on the perfect crystal, and the semilocal search for the defect's structures."]}}